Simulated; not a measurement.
{"formula": "La2RuCuN", "space_group": "P4/mmm", "property": "Mössbauer parameters", "of": {"nucleus": "99Ru"}, "method": {"name": "r²SCAN", "program": "dft", "known_error": "In our tests its isomer shifts missed 11 measured ones by 0.06 mm/s on average, of a range of 1.9."}, "notes": ["The parameters are for atoms at rest. Velocities are for the γ ray of 89.4 keV. The coupling is eQVzz, for the excited level's tabulated quadrupole moment Q of +231 mb (Stone, IAEA, INDC(NDS)-0833, 2021).", "The isomer shift is against Ru metal, from the density at the nucleus by a straight line that is fitted to the measured shifts of 11 sites. Four of those are complex ions, which we calculated in salts of our own choice. We haven't compared this nucleus's calculated couplings with measured ones."], "values": {"sites": {"Ru": {"isomer_shift_mm_per_s": 0.0, "quadrupole_coupling_mm_per_s": -1.44, "Vzz_1e21_V_per_m2": -18.6, "asymmetry": 0, "Vzz_axis": "along c (towards a neighbouring N)"}}}, "structure": {"cell": {"a": 5.221, "c": 3.817}, "sites": [["La", "2e", 0, 0.5, 0.5], ["Ru", "1a", 0, 0, 0], ["Cu", "1c", 0.5, 0.5, 0], ["N", "1b", 0, 0, 0.5]], "relaxed_in": "r²SCAN", "starting_structure": "a calculated one from the Alexandria database"}, "ground_state": {"method": "r²SCAN", "program": "dft", "energy_above_hull_meV_per_atom": 110, "magnetic_order": "none"}, "notes_on_the_results": {"notes": ["By Löwdin's projections, Ru's d orbitals hold 7.14 electrons, and dxy + dx²−y² − (dxz + dyz)/2 − dz² is +0.77, with z along the axis of Vzz. These counts move charge from anions to cations, so they compare only between sites with like neighbours, and to about 0.03 electron. A positive imbalance makes Vzz more positive, but uneven p orbitals, which aren't counted, often outweigh it."]}, "run_times": {"this_property": ["r²SCAN single point with electric field gradients, 2 runs (5 atoms): 14 s (1,764 k-points) and 24 s (3,630 k-points) on 4 vCPUs (AMD EPYC).", "r²SCAN single point (5 atoms, 882 k-points): 10 s on 4 vCPUs (AMD EPYC).", "Together these used 3.2 vCPU-minutes."]}}